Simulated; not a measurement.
{"formula": "Ta2Co3Ni3", "space_group": "Pmmm", "property": "magnetic ground state among collinear orders", "method": {"name": "r²SCAN", "program": "dft", "known_error": "On metals of V to Ni other than oxides and halides in our tests, it told rightly whether a magnet has a net moment or is an antiferromagnet in 82 of 96, made strong magnets' net moments 14% too large on average, and gave moments to 13 of 22 that have no magnetic order. Its competing phases and elements may have used any of our builds. Put on one zero, their energies agreed within 0.13 meV per atom in nine of ten, but about one magnetic run in fifty ended in another state."}, "notes": ["The moments are spins alone, and a site's is that within a sphere whose radius is about 0.4 of its atom's shortest bond.", "A label such as Co1 counts that element's sites, in the structure's order.", "The values with spin–orbit coupling rest on a further run, with no atom moved and the spins started along c. All the others leave it out.", "Moments that are too large can reverse the polarisation's sign, as they do in iron.", "r²SCAN puts the magnetic metals Cr, Fe and Co too low in energy beside many of their compounds, so one that has been made can seem unstable, most of all where that element is among its competing phases.", "In our tests r²SCAN made most magnetic metals' net moments too large, a few by over half. A weak moment can be several times too large, and even a large one may not be real."], "caution": "Some of these results are doubtful; see the notes after them.", "structure": {"cell": {"a": 3.624, "b": 3.688, "c": 7.086}, "sites": [["Ta", "2q", 0, 0, 0.2464], ["Co", "1b", 0.5, 0, 0], ["Co", "1d", 0.5, 0, 0.5], ["Co", "1e", 0, 0.5, 0], ["Ni", "1g", 0, 0.5, 0.5], ["Ni", "2t", 0.5, 0.5, 0.2497]], "relaxed_in": "r²SCAN", "starting_structure": "a calculated one from the Alexandria database"}, "values": {"magnetic_order": "ferromagnetic", "kind_of_order_is_decided_in_this_method": true, "net_moment_μB_per_formula_unit": 0.77, "magnetisation_T": 0.095, "site_moments_μB": {"Ta": -0.11, "Co1": 0.45, "Co2": 0.27, "Co3": 0.5, "Ni2": 0.06}, "spin_polarisation_at_fermi_level_percent": -92, "with_spin_orbit": {"sizes_of_spin_moments_μB": {"Co": {"from": 0.26, "to": 0.52}}, "net_spin_moment_μB_per_formula_unit": 0.81}, "without_it_on_the_same_k_points": {"sizes_of_spin_moments_μB": {"Co": {"from": 0.26, "to": 0.51}}, "net_spin_moment_μB_per_formula_unit": 0.79}, "list_of_orders": [{"order": "parallel spins", "energy_meV_per_magnetic_atom": 0}, {"order": "spins opposed in none of the Co1–Co3 pairs at 2.59 Å, half of the Co1–Co2 pairs at 3.54 Å and none of the Co1–Co1 pairs at 3.69 Å", "energy_meV_per_magnetic_atom": 8.2}, {"order": "spins opposed in half of the Co1–Co3 pairs at 2.59 Å, none of the Co1–Co2 pairs at 3.54 Å and none of the Co1–Co1 pairs at 3.69 Å", "energy_meV_per_magnetic_atom": 11.8}]}, "ground_state": {"method": "r²SCAN", "program": "dft", "energy_above_hull_meV_per_atom": 35}, "notes_on_the_results": {"notes": ["By their coarse meshes of k-points, the list's energies can be several meV off.", "The polarisation is averaged over about 0.1 eV, and is negative since it favours the minority spin.", "DFT often gives a metal weak moments that the real one lacks, so this one's may not be real.", "This is the lowest state found from 16 collinear starts. The list's distances and energies, per Co, are from rougher runs with fewer k-points, on the structure relaxed from parallel spins. With the two compared states relaxed and with the full k-points, the best other state lies 8.3 meV per Co higher. The list leaves out further states, from +13.4 up."]}}